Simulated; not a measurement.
{"formula": "Sr2PtCu3Sb4", "space_group": "P-4m2", "property": "optical response and colour of a metal", "method": {"name": "r²SCAN", "program": "dft", "known_error": "In our tests on 21 metals, its reflectance near 633 nm missed the measured one by 4 percentage points in the median, but by 19 to 28 in copper, TiN and AuAl₂, and in an earlier test by 38 in VN."}, "notes": ["The spectrum is that of independent particles, without local fields or spin–orbit coupling. The free electrons' damping isn't calculated, but taken as 0.1 eV. The transitions between bands are smeared by 0.1 eV, and their lifetimes, which would smooth peaks and dips, are left out.", "A reflectance is a flat surface's at normal incidence, and the colour is that of its mirror reflection in daylight. They and ε are means over polarisations. The film is free-standing and has that mean ε, and the sunlight is AM1.5G. The sphere is far smaller than the wavelength, and a value for a range is a mean over photon energy. The dip is the lowest clear local minimum from 390 to 750 nm, and its place is only rough.", "r²SCAN puts the filled d bands of Cu too high, so any transitions from them begin too low, in a true metal by some tenths of an eV.", "The lowest plasmon is taken as the first energy at which ε₁ rises through zero with an ε₂ under 2, or under 5 if that zero is sharp. The strongest peak of energy loss can lie far higher. Over 8 eV ε₁ often grazes zero, so the plasmon can be many eV wide, and another zero could have counted. Its energy hasn't been tested against measurement."], "structure": {"cell": {"a": 4.63, "c": 10.571}, "sites": [["Sr", "2g", 0, 0.5, 0.2386], ["Pt", "1a", 0, 0, 0], ["Cu", "1b", 0.5, 0.5, 0], ["Cu", "2g", 0, 0.5, 0.6283], ["Sb", "1c", 0.5, 0.5, 0.5], ["Sb", "1d", 0, 0, 0.5], ["Sb", "2g", 0, 0.5, 0.8712]], "relaxed_in": "r²SCAN", "starting_structure": "a calculated one from the Alexandria database"}, "values": {"unscreened_plasma_energy_of_free_electrons_eV": 4.37, "least_unscreened_plasma_energy_over_polarisations_eV": 3.07, "polarisation_of_plasmon_and_onset": "across c", "lowest_plasmon_eV": 13.52, "interband_onset_eV": null, "reflectance_percent": {"450 nm": 48, "550 nm": 36, "633 nm": 39, "650 nm": 39}, "permittivity_at_633_nm": {"ε1": 1.2, "ε2": 7.4}, "dip_in_reflectance": {"wavelength_nm": 570, "reflectance_percent": 34}, "interband_ε2": {"0.5 eV": 77, "0.75 eV": 54, "1 eV": 23, "1.25 eV": 9.4, "1.5 eV": 5.9, "2 eV": 7.0, "3 eV": 11, "5 eV": 7.7}, "colour_CIELAB": {"L*": 68, "a*": 4, "b*": -10, "C*": 11}, "sunlight_absorbed_by_an_opaque_piece_percent": 43, "daylight_through_a_10_nm_film_percent": 43, "width_of_hyperbolic_range_eV": 0.0, "absorption_of_a_small_sphere_in_water_um2_per_um3": {"400 to 700 nm": 18, "700 to 1350 nm": 9.5}, "mean_interband_ε2_from_800_to_2500_nm": 30}, "ground_state": {"method": "r²SCAN", "program": "dft", "energy_above_hull_meV_per_atom": 99, "magnetic_order": "none"}, "notes_on_the_results": {"notes": ["The free electrons' plasma energy is 4.37 eV (4.9 across c and 3.1 along c). The plasmon is given for light polarised across c, where the crystal conducts best. That polarisation's ε₁ first rises through zero at 2.10 eV, but with an ε₂ of 7.5 that is too damped to count as a plasmon. The lowest zero that is sharp, or has little loss, is the plasmon at 13.52 eV. By axis, the lowest plasmons are: none under 8 eV (a zero at 2.10 eV is too damped) across c and 1.45 eV along c.", "Up to 8 eV, the mean ε₂ of the transitions between bands has a local peak of 15 at 2.6 eV. For light polarised across c, the ε₂ of the transitions between bands is already over 1 at 0.3 eV, the lowest energy that is looked at, so no onset is given. A clear window, in which it stays under 1 just above the plasmon, is looked for only where the plasmon lies under 5 eV.", "At 633 nm, by axis, ε is −2.1 + 8.7i across c and 7.7 + 4.7i along c. Depending on the polarisation, it reflects 46% across c and 27% along c, a contrast of 19 points.", "Between 0.5 and 5 eV, a small sphere of it in water absorbs with its most prominent peak at 1.76 eV, where its cross-section for each volume is 22 μm² per μm³ and ε is −4.6 + 6.7i for the polarisation that absorbs most. By 5 eV that cross-section has risen further, to 66. The sphere's plasmon needs ε₁ near −3.5 and a small ε₂.", "From 2.66 eV to 5.03 eV, ε₁ is negative for one polarisation and positive for another, and that is the widest of several such stretches. But to count as hyperbolic it has to be larger in size than ε₂ in both, and no such range is 0.05 eV wide. Within that stretch it comes nearest at 2.84 eV, where ε is −2.5 + 13i across c and 5.1 + 12i along c."]}, "run_times": {"this_property": ["r²SCAN single point with independent-particle optics (10 atoms, 256 k-points, 128-point k-mesh for the optics, 158 bands, k·p interpolation between the k-points): 4.7 min on 4 vCPUs (Intel Xeon)."]}}